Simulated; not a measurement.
{"molecule": "Te(NEt2)(OH)", "what": "The cross section and rate for the ionisation of (diethylamido)(hydroxo)tellurium by electrons, with its polarisability, in the gas", "formula": "C4H11NOTe", "ligands": {"NEt2": "diethylamido", "OH": "hydroxo"}, "about": "Each species is calculated as one molecule in vacuum, in its lowest form found. Molecules are chosen to fill series, and some have never been made.", "series": ["The ions of M(NEt2)(OH), in the gas", "The ions of Te(OH)X, in the gas", "The ions of Te(NEt2)X, in the gas"], "method": {"structure": "The lowest form found of the neutral, a singlet, from starts that the learned potential OrbMol-v2 proposed. It was relaxed in ωB97X-D3(BJ), in PySCF.", "cross_section": "The binary-encounter-Bethe (BEB) model of Kim and Rudd (Phys. Rev. A 50, 3954), a formula with no fitted constant, on the binding and kinetic energies of Hartree–Fock orbitals from PySCF 2.15.1. Those are in def2-TZVP. The level with the largest share (93%) of the orbital that ωB97X-D3(BJ)'s ion lacks is moved to ωB97M-V's vertical ionisation energy, as is any that lies above that, and the others keep Hartree–Fock's energies, which are often too deep. The rates depend strongly on those levels, so they're rougher than the peak. It's the total over all the ions that a collision gives, but leaves out excitation followed by autoionisation. Orbitals of like energies are listed together. Atoms beyond Ne have that basis uncontracted, and SBKJC core potentials, after Huo and Kim (Chem. Phys. Lett. 319, 576). Ionisation from those cores is left out.", "on_G₀W₀'s_levels": "The same sum, on ωB97X-D3(BJ)'s orbitals in that basis, with their binding energies from PySCF's G₀W₀ (density-fitted, by analytic continuation), and with no level moved. Each estimates a band of the photoelectron spectrum, without spin–orbit coupling, though beyond about 20 eV a real band often breaks up into satellites. Levels that DFT puts deeper than 40 eV only keep DFT's energies, and are marked so. A level's make-up is Löwdin's, in the free atoms' orbitals.", "dipole_and_polarisability": "ωB97M-V without its VV10 term, in PySCF, with all electrons in x2c-TZVPPall and diffuse functions. The polarisability is the electronic part alone, from the dipole in small static fields."}, "checks_against_measurements": ["On 13 measured peak cross sections of main-group molecules (etchants, CO2 and halides of Si, Ga, Ge and Sn), BEB on Hartree–Fock's levels is off by a mean of 1.54 Å² (20.6%), and it misses the limits that were set beforehand (20% in values, 50% in their differences, and 85% of those with the right sign). Its mean signed error is -9.8%, and its largest is 3.71 Å². Its differences between related molecules are 38% off, and 10 of the 11 that are clearly not zero have the right sign. On those 13, BEB on G₀W₀'s levels is off by 22.7%, and misses the limits too. On 7 more (alcohols, oxides of nitrogen and C2H2), which are too few to judge, the two are off by 12.5% and 20.6%, or 16.1% and 19.5% with a rough value for SiMe4.", "The rates, and the cross sections away from the peak, aren't checked.", "On 240 measured photoelectron bands up to 20 eV, of 50 small closed-shell molecules with no metal (matched in order), G₀W₀ is off by a mean of 0.24 eV (1.6%) and at most 1.0 eV, which passes the limit of 3% that was set beforehand. On 58 measured first bands of closed shells, many with heavy atoms, G₀W₀ is off by a mean of 0.15 eV (1.3%) and at most 0.5 eV, which passes the limit of 3% that was set beforehand. Radicals' aren't checked.", "On 16 measured polarisabilities (of hydrides, halides, three metallocenes and OsO4), ωB97M-V is off by a mean of 0.31 Å³ (3.6%), which passes the limit of 6% that was set beforehand, as do its trends. It had no case like this one, so this counts as unchecked."], "vertical_ionisation_energy_eV": {"ωB97M-V": 8.04, "PBE0-D3(BJ)": 7.91, "r²SCAN-D4": 7.8, "B2GP-PLYP-D3(BJ)": 7.94, "CCSD(T)": 8.02}, "Hartree–Fock_orbitals_[binding_eV,kinetic_eV,electrons]": [[8.2, 16.5, 2, "moved to the ionisation energy"], [10.0, 44.3, 2], [11.5, 36.8, 2], [13.0, 32.2, 2], [13.6, 37.3, 4], [14.0, 45.4, 2], [14.1, 32.6, 2], [14.6, 36.0, 2], [14.7, 29.7, 2], [15.5, 32.6, 2], [16.8, 31.4, 4], [17.5, 29.3, 2], [17.8, 38.0, 2], [20.3, 33.0, 2], [22.9, 29.2, 2], [23.3, 33.6, 2], [26.4, 37.4, 2], [28.0, 36.2, 2], [32.8, 45.2, 2], [35.7, 69.7, 2], [305.8, 435.9, 8], [423.5, 601.9, 2], [559.3, 794.5, 2]], "BEB_cross_section_Å²": {"10 eV": 0.645, "12 eV": 1.49, "15 eV": 3.19, "20 eV": 7.17, "30 eV": 13.1, "50 eV": 18.0, "70 eV": 19.1, "100 eV": 18.5, "200 eV": 14.6, "500 eV": 8.56, "1000 eV": 5.18}, "its_peak": {"eV": 74, "Å²": 19.1}, "BEB_rate_coefficient_for_Maxwellian_electrons_m³_per_s": {"kT = 2 eV": {"value": 8.2e-16, "with_the_methods'_highest_and_lowest_ionisation_energies": [8.2e-16, 9.3e-16]}, "kT = 3 eV": {"value": 5.1e-15, "with_the_methods'_highest_and_lowest_ionisation_energies": [5.1e-15, 5.5e-15]}, "kT = 5 eV": {"value": 2.8e-14, "with_the_methods'_highest_and_lowest_ionisation_energies": [2.8e-14, 2.9e-14]}, "kT = 10 eV": {"value": 1.4e-13, "with_the_methods'_highest_and_lowest_ionisation_energies": [1.4e-13, 1.4e-13]}}, "on_G₀W₀'s_levels": {"G₀W₀_levels_[binding_eV,kinetic_eV,electrons,make-up]": [[8.0, 18.5, 2, "90% Te 5p"], [8.9, 45.8, 2, "64% N 2p"], [10.7, 45.7, 2, "41% O 2p"], [12.2, 34.0, 2, "43% C 2p, 37% H 1s"], [12.2, 42.9, 2, "47% O 2p"], [12.6, 41.2, 2, "38% O 2p, 28% C 2p"], [12.8, 34.7, 2, "50% C 2p, 29% H 1s"], [13.2, 31.5, 2, "58% C 2p, 32% H 1s"], [13.5, 34.4, 2, "49% C 2p, 21% H 1s"], [13.8, 30.6, 2, "58% C 2p, 29% H 1s"], [14.3, 33.5, 2, "55% C 2p, 21% H 1s"], [15.4, 34.5, 2, "39% C 2p, 22% O 2p"], [15.5, 30.9, 2, "50% C 2p, 22% H 1s"], [16.2, 32.3, 4, "44% C 2p"], [18.4, 35.1, 2, "24% H 1s, 23% C 2p"], [20.6, 27.3, 2, "32% Te 5s"], [20.6, 35.9, 2, "34% C 2s, 29% H 1s"], [23.1, 37.5, 2, "42% C 2s, 25% H 1s"], [24.4, 37.2, 2, "57% C 2s, 25% H 1s"], [27.8, 46.2, 2, "42% N 2s, 26% C 2s"], [30.3, 68.8, 2, "71% O 2s"], [279.8, 435.5, 8, "99% C 1s", "DFT's"], [392.4, 601.4, 2, "100% N 1s", "DFT's"], [522.8, 793.9, 2, "100% O 1s", "DFT's"]], "BEB_cross_section_Å²": {"8 eV": 0.0105, "10 eV": 0.803, "12 eV": 1.78, "15 eV": 4.13, "20 eV": 8.86, "30 eV": 15.5, "50 eV": 20.7, "70 eV": 21.7, "100 eV": 20.9, "200 eV": 16.3, "500 eV": 9.49, "1000 eV": 5.73}, "its_peak": {"eV": 70, "Å²": 21.7}, "BEB_rate_coefficient_for_Maxwellian_electrons_m³_per_s": {"kT = 2 eV": 1e-15, "kT = 3 eV": 6.3e-15, "kT = 5 eV": 3.5e-14, "kT = 10 eV": 1.6e-13}, "agreement": "Its first level, at 7.96 eV, is 1% below ωB97M-V's vertical ionisation energy. Its peak is 14% above that on Hartree–Fock's levels, and its rate at kT = 3 eV is 24% above theirs."}, "in_ωB97M-V": {"dipole_moment_D": 1.77, "mean_polarisability_Å³": 15.3}, "atoms_in_ωB97X-D3(BJ)_Å": "Te 0.000 0.000 0.000; C -2.470 -1.992 1.308; C -2.780 -0.550 0.934; N -1.623 0.341 1.062; C -1.960 1.741 1.341; C -2.674 2.467 0.203; H -1.723 -2.432 0.629; H -2.072 -2.049 2.333; H -3.383 -2.605 1.251; H -3.217 -0.507 -0.082; H -3.556 -0.161 1.617; H -2.585 1.757 2.253; H -1.024 2.265 1.587; H -2.053 2.465 -0.706; H -3.635 1.986 -0.042; H -2.885 3.511 0.484; O -0.589 0.525 -1.812; H -0.952 -0.249 -2.260", "run_times": ["ωB97X-D3(BJ) relaxations of a neutral species, with its vibrations, and its single points in four functionals and with spin–orbit coupling, and its ions at that structure, its Hartree–Fock orbitals and its dipole in small fields, in PySCF (18 atoms): 837 s on 8 vCPUs (AMD EPYC).", "ωB97X-D3(BJ) single points of a neutral and its cation, with the neutral's Hartree–Fock orbitals and G0W0 levels, in PySCF (18 atoms): 76 s on 8 vCPUs (Intel Xeon)."]}